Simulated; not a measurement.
{"material": "amorphous SiO₂/largely crystalline HfO₂ with an oxide layer of 50% Nd and 50% U, at 3.6×10¹⁴ cations/cm²", "family": "thinner and thicker dipole layers between amorphous silica and largely crystalline hafnia", "design": {"dopant": "U", "codopant": "Nd", "share": 50, "cations": 4}, "added_cations_1e14_per_cm2": {"Nd": 1.81, "U": 1.81}, "method": "Learned potentials made this structure. NEP89 quenched the two films, and PET-MAD relaxed them, and then, with every mass set to 25 u, melted the middle of the stack at 5000 K, held it at 3200 K for 4.5 ps, cooled it to 1400 K in 9 ps and then to 100 K, and relaxed it. r²SCAN in our DFT code at 500 eV (PAW, Γ point, dipole correction) then relaxed it for up to 12 steps, towards 0.12 eV/Å. Atoms tagged 0 stayed where the potentials put them, and those tagged 2 moved as one body. The undoped stacks' and crystalline oxides' values were calculated beforehand in our DFT code, with the same PAW files. A threshold shift is the vacuum step of a blank, which is the same stack with a layer of HfO₂, less this stack's. The learned potential is poor for open 4f shells, so it melted La in place of Nd, and only the DFT relaxation tells the two apart. There Nd is trivalent, with its 4f electrons held in the core, so their levels are left out of the gap. The blank's layer has as many cations as this one. What HSE06 adds to the blank is taken from a blank with eight. No cell was tested for whether bonds still join the silica to the hafnia.", "check_against_measurements": "At this dose the method failed its check. With La, Al and Y, mean shifts from the blank were 0.165 V off, where predicting no shift gives 0.166, though the three came out in the measured order. From the stack with no layer, which wasn't the check's zero, they were 0.05 V off. The measured values were interpolated or scaled from other doses, and the other elements and quantities are unchecked at this one. No measured shift was compared for Nd. No measured shift was compared for U.", "limits": "There is no silicon channel, gate metal or fixed charge, and the layer was put at the interface by hand. The potentials have no explicit long-range electrostatics. PET-MAD's energies favour large dipoles more than r²SCAN's do, so it probably exaggerates differences between layers. The slab's free faces can set its gap. The melt's height is fixed by an assumed volume for each oxide, which the added thickness mostly repeats.", "note": "This is one small glass. Its step scatters from glass to glass by 0.6 to 1.2 V, depending on the layer, so only the mean of many is a prediction. A state's shares are as our DFT code divides it among the atoms, and another division would give other shares.", "caution": "Some of these results are doubtful; see the notes after them.", "zero_of_the_shifts": "The blank only adds HfO₂ to HfO₂, which should shift nothing, yet its vacuum step lies 0.21 ± 0.05 V from that of the stack with no layer, for an unknown cause. So the zero of these shifts is unsure by about that much, and those from the blank were mostly more negative than the measured ones.", "threshold_shift_of_all_cells_V": {"mean": -0.228, "standard_error": 0.063, "cells": 125, "mean_from_the_stack_with_no_layer": -0.016}, "r2SCAN": {"vacuum_step_hafnia_less_silica_eV": -1.712, "slab_gap_eV": 1.865, "highest_filled_state_shares": {"O": 0.95, "Si": 0.01, "Hf": 0.03, "U": 0.01, "Nd": 0.01}, "lowest_empty_state_shares": {"O": 0.09, "Si": 0.0, "Hf": 0.0, "U": 0.9, "Nd": 0.0}, "threshold_shift_V": -0.604, "largest_force_left_eV_per_angstrom": 0.109, "dopants": {"Nd": {"effective_coordination_number": 4.99, "oxygen_bond_angstrom": 2.373, "share_of_its_oxygens_on_Si": 0.55, "share_of_its_oxygens_on_Hf": 0.45}, "U": {"effective_coordination_number": 4.19, "oxygen_bond_angstrom": 2.001, "share_of_its_oxygens_on_Si": 0.09, "share_of_its_oxygens_on_Hf": 0.82}}, "Si_O_Si_bridges": 42, "oxygens_on_one_Si": 12, "O_O_bonds": 0}, "structure_from_the_learned_potentials": {"cell_angstrom": [10.5, 10.5, 28.0], "elements": "O O Si O Si O O O O O Si Si O O O O O O O Si O O Si O O O O O Si O O O O Si O Si O Si O O Si O O O Si O O O Si O Si Si Si Si Si O O O O O O O O O Si Si Si Si O Si O Si Hf O O O Hf Hf O O O O O O Hf Hf O O O O O O O O O O O O O O O Hf Hf O O Hf Hf O O Hf Hf O O O Hf O O Hf Hf Hf O Hf O O O O O Hf O O Hf Hf O Hf O O O O Hf Hf O O Hf Hf U O O U O Nd O O O O O O Nd", "tags": "0001001101111000001110110011010100000101011001001011111111001111100000001122122121212221211112212222221121111222212211221121211222112111121211121111111111111", "positions_angstrom": [[3.497, 2.172, 6.12], [4.709, 10.22, 8.447], [0.591, 2.062, 8.482], [7.383, 2.534, 9.202], [2.102, 1.363, 6.13], [1.678, 7.81, 5.022], [0.919, 2.144, 10.07], [3.323, 2.302, 11.95], [9.574, 1.588, 8.138], [8.534, 0.416, 10.379], [6.887, 4.01, 9.578], [1.422, 5.785, 10.885], [8.163, 4.604, 10.393], [1.025, 2.388, 5.465], [9.637, 4.157, 6.213], [4.038, 8.484, 5.674], [7.383, 0.137, 8.089], [5.687, 0.768, 6.28], [1.302, 7.023, 11.96], [8.221, 5.949, 11.276], [0.195, 5.914, 9.808], [10.448, 8.305, 8.755], [4.438, 1.004, 9.374], [6.356, 0.423, 14.715], [1.365, 6.654, 7.403], [8.922, 6.267, 7.834], [8.496, 7.186, 10.269], [2.43, 8.06, 9.63], [2.509, 8.99, 5.78], [9.581, 9.083, 12.124], [2.26, 10.498, 5.255], [2.977, 0.742, 10.018], [4.19, 7.248, 8.051], [8.236, 1.189, 8.957], [9.948, 6.637, 5.487], [6.011, 10.142, 7.421], [7.526, 5.428, 5.793], [3.652, 6.978, 9.554], [5.747, 3.474, 6.195], [5.404, 1.215, 10.644], [4.978, 2.168, 6.734], [4.45, 5.31, 12.777], [10.37, 3.194, 13.385], [4.911, 2.234, 8.378], [9.001, 5.64, 6.342], [4.888, 6.944, 10.592], [5.216, 6.1, 6.155], [1.629, 1.094, 7.678], [2.036, 1.526, 11.1], [0.963, 3.523, 7.842], [4.831, 1.571, 12.115], [9.632, 6.932, 9.126], [8.491, 10.26, 11.886], [5.318, 5.633, 11.494], [5.912, 9.89, 13.523], [6.809, 6.13, 12.065], [9.355, 5.794, 12.436], [1.235, 0.852, 12.309], [6.573, 4.87, 8.248], [2.074, 9.091, 7.333], [3.863, 10.0, 15.98], [5.611, 4.32, 10.548], [3.447, 2.17, 17.204], [8.694, 1.013, 12.953], [9.684, 4.61, 13.619], [6.244, 4.941, 6.641], [4.938, 7.596, 6.683], [1.471, 7.997, 8.328], [6.199, 8.6, 6.955], [1.042, 6.544, 5.804], [1.518, 5.007, 5.52], [0.704, 3.779, 6.24], [9.406, 8.846, 16.036], [4.588, 0.141, 12.885], [6.343, 6.492, 21.163], [9.843, 3.969, 20.973], [6.552, 6.353, 18.487], [8.093, 5.377, 21.455], [8.089, 9.256, 22.909], [7.848, 9.712, 16.83], [6.343, 3.968, 20.971], [8.285, 5.407, 19.317], [2.843, 6.491, 21.164], [2.808, 5.652, 9.969], [4.592, 5.378, 21.455], [1.091, 0.129, 21.441], [8.096, 6.817, 22.975], [0.016, 9.683, 14.549], [9.842, 1.248, 21.155], [1.469, 1.99, 15.14], [8.145, 0.102, 19.349], [5.514, 8.459, 14.175], [5.684, 7.964, 17.328], [4.59, 9.257, 22.912], [4.593, 6.816, 22.978], [2.421, 4.591, 15.958], [6.34, 9.22, 20.959], [4.591, 4.003, 22.924], [9.843, 6.494, 21.153], [4.59, 1.561, 22.969], [9.843, 9.223, 20.957], [6.343, 7.966, 22.545], [3.242, 7.852, 19.239], [6.932, 5.555, 16.809], [2.843, 9.218, 20.958], [10.01, 7.45, 19.219], [9.809, 4.111, 18.759], [2.692, 7.328, 17.334], [0.307, 2.33, 18.318], [1.092, 5.377, 21.454], [9.843, 7.965, 22.54], [1.093, 4.003, 22.926], [1.092, 1.56, 22.972], [4.494, 9.422, 19.162], [2.843, 7.966, 22.546], [2.842, 1.244, 21.153], [6.105, 0.805, 17.83], [0.081, 7.793, 13.354], [9.843, 2.71, 22.553], [6.342, 2.71, 22.551], [6.07, 2.836, 15.652], [1.681, 2.909, 16.823], [8.091, 4.003, 22.927], [10.278, 10.284, 17.333], [2.841, 3.967, 20.97], [7.868, 7.893, 18.927], [0.224, 5.59, 14.426], [4.591, 0.128, 21.439], [1.088, 6.816, 22.975], [6.342, 1.244, 21.157], [0.07, 1.181, 13.924], [5.014, 1.341, 16.377], [8.092, 1.561, 22.973], [1.184, 6.157, 16.251], [1.234, 8.274, 19.334], [4.625, 6.27, 19.328], [0.636, 5.631, 19.312], [1.091, 9.256, 22.911], [7.37, 2.272, 14.304], [8.092, 0.131, 21.44], [0.098, 4.51, 16.982], [8.174, 4.246, 14.15], [6.491, 9.473, 18.58], [2.842, 2.71, 22.549], [8.924, 1.122, 17.656], [1.696, 7.593, 14.858], [7.007, 9.696, 12.336], [3.948, 8.128, 15.734], [5.905, 2.465, 12.886], [2.599, 4.155, 13.556], [4.373, 6.393, 15.364], [8.849, 7.579, 14.58], [8.213, 2.817, 18.194], [1.427, 4.444, 11.739], [9.023, 1.647, 15.519], [10.158, 7.332, 17.172], [6.779, 6.179, 14.729]]}, "structure_after_r2SCAN": {"cell_angstrom": [10.5, 10.5, 28.0], "elements": "O O Si O Si O O O O O Si Si O O O O O O O Si O O Si O O O O O Si O O O O Si O Si O Si O O Si O O O Si O O O Si O Si Si Si Si Si O O O O O O O O O Si Si Si Si O Si O Si Hf O O O Hf Hf O O O O O O Hf Hf O O O O O O O O O O O O O O O Hf Hf O O Hf Hf O O Hf Hf O O O Hf O O Hf Hf Hf O Hf O O O O O Hf O O Hf Hf O Hf O O O O Hf Hf O O Hf Hf U O O U O Nd O O O O O O Nd", "tags": "0001001101111000001110110011010100000101011001001011111111001111100000001122122121212221211112212222221121111222212211221121211222112111121211121111111111111", "positions_angstrom": [[3.497, 2.172, 6.12], [4.709, 10.22, 8.447], [0.591, 2.062, 8.482], [7.384, 2.534, 9.207], [2.102, 1.363, 6.13], [1.678, 7.81, 5.022], [0.931, 2.154, 10.068], [3.349, 2.338, 11.954], [9.574, 1.588, 8.138], [8.568, 0.437, 10.37], [6.885, 4.008, 9.575], [1.418, 5.781, 10.855], [8.153, 4.607, 10.403], [1.025, 2.388, 5.465], [9.637, 4.157, 6.213], [4.038, 8.484, 5.674], [7.383, 0.137, 8.089], [5.687, 0.768, 6.28], [1.324, 7.037, 11.916], [8.213, 5.964, 11.26], [0.179, 5.913, 9.8], [10.448, 8.305, 8.755], [4.453, 1.006, 9.37], [6.438, 0.485, 14.694], [1.365, 6.654, 7.403], [8.922, 6.267, 7.834], [8.476, 7.197, 10.253], [2.435, 8.064, 9.628], [2.509, 8.99, 5.78], [9.629, 9.122, 12.094], [2.26, 10.498, 5.255], [2.997, 0.761, 10.027], [4.19, 7.248, 8.051], [8.236, 1.189, 8.957], [9.948, 6.637, 5.487], [6.011, 10.142, 7.421], [7.526, 5.428, 5.793], [3.645, 6.972, 9.545], [5.747, 3.474, 6.195], [5.421, 1.226, 10.638], [4.978, 2.168, 6.734], [4.425, 5.286, 12.768], [10.39, 3.249, 13.419], [4.911, 2.234, 8.378], [9.001, 5.64, 6.342], [4.866, 6.93, 10.603], [5.216, 6.1, 6.155], [1.629, 1.094, 7.678], [2.059, 1.559, 11.088], [0.963, 3.523, 7.842], [4.866, 1.615, 12.102], [9.626, 6.939, 9.12], [8.546, 10.305, 11.872], [5.303, 5.618, 11.493], [5.981, 9.959, 13.507], [6.8, 6.124, 12.069], [9.369, 5.836, 12.404], [1.269, 0.883, 12.303], [6.573, 4.87, 8.248], [2.074, 9.091, 7.333], [3.923, 10.056, 15.923], [5.604, 4.312, 10.544], [3.525, 2.252, 17.16], [8.761, 1.064, 12.933], [9.716, 4.679, 13.598], [6.244, 4.941, 6.641], [4.938, 7.596, 6.683], [1.471, 7.997, 8.328], [6.199, 8.6, 6.955], [1.042, 6.544, 5.804], [1.518, 5.007, 5.52], [0.704, 3.779, 6.24], [9.448, 8.889, 15.989], [4.64, 0.196, 12.899], [6.415, 6.557, 21.084], [9.915, 4.034, 20.894], [6.628, 6.408, 18.398], [8.164, 5.441, 21.376], [8.16, 9.32, 22.83], [7.904, 9.792, 16.765], [6.415, 4.032, 20.892], [8.367, 5.49, 19.231], [2.914, 6.556, 21.086], [2.792, 5.644, 9.926], [4.664, 5.442, 21.376], [1.163, 0.194, 21.362], [8.168, 6.882, 22.896], [0.06, 9.721, 14.515], [9.914, 1.313, 21.076], [1.596, 2.067, 15.05], [8.219, 0.172, 19.273], [5.611, 8.507, 14.144], [5.68, 8.066, 17.266], [4.662, 9.321, 22.834], [4.664, 6.881, 22.899], [2.489, 4.651, 15.859], [6.411, 9.284, 20.881], [4.662, 4.068, 22.845], [9.914, 6.559, 21.074], [4.662, 1.626, 22.891], [9.914, 9.287, 20.879], [6.415, 8.031, 22.467], [3.316, 7.923, 19.176], [7.039, 5.694, 16.712], [2.914, 9.282, 20.88], [10.073, 7.514, 19.151], [9.881, 4.179, 18.68], [2.772, 7.366, 17.259], [0.364, 2.389, 18.24], [1.163, 5.442, 21.375], [9.914, 8.029, 22.461], [1.165, 4.068, 22.847], [1.164, 1.625, 22.893], [4.554, 9.517, 19.121], [2.914, 8.03, 22.467], [2.913, 1.308, 21.075], [6.185, 0.88, 17.79], [0.138, 7.824, 13.302], [9.914, 2.775, 22.474], [6.414, 2.774, 22.472], [6.146, 2.883, 15.633], [1.768, 2.977, 16.747], [8.163, 4.067, 22.849], [10.344, 10.337, 17.264], [2.912, 4.032, 20.891], [7.927, 7.966, 18.822], [0.268, 5.679, 14.372], [4.662, 0.192, 21.36], [1.159, 6.88, 22.896], [6.414, 1.309, 21.078], [0.127, 1.22, 13.91], [5.084, 1.39, 16.34], [8.164, 1.625, 22.895], [1.253, 6.214, 16.193], [1.308, 8.318, 19.26], [4.696, 6.352, 19.252], [0.709, 5.688, 19.233], [1.162, 9.32, 22.833], [7.426, 2.352, 14.268], [8.164, 0.195, 21.361], [0.174, 4.568, 16.903], [8.198, 4.345, 14.136], [6.532, 9.54, 18.531], [2.914, 2.774, 22.47], [8.98, 1.176, 17.596], [1.8, 7.647, 14.8], [7.061, 9.758, 12.318], [4.02, 8.181, 15.677], [5.955, 2.508, 12.857], [2.584, 4.132, 13.511], [4.497, 6.456, 15.327], [8.863, 7.63, 14.536], [8.293, 2.878, 18.151], [1.405, 4.45, 11.715], [9.088, 1.709, 15.491], [10.237, 7.395, 17.106], [6.862, 6.305, 14.61]]}, "notes_on_the_results": {"known_limit": "Where our DFT code holds a lanthanide's 4f shell in the core, it uses pslibrary's PAW files with an added f projector. That projector was set by agreement with VASP, so a repeat in VASP isn't wholly independent. "}, "run_times": ["melt and quench of 2 cells with the learned potential PET-MAD, 64 runs (157 atoms): 1,991 to 5,179 s each on 4 vCPUs (AMD EPYC, Intel Xeon).", "r²SCAN relaxation in our DFT code, 126 runs (157 atoms): 367 to 2,082 s each on 16 vCPUs (AMD EPYC, Intel Xeon).", "HSE06 single point in our DFT code, 4 runs (157 atoms): 545 to 947 s each on 16 vCPUs (AMD EPYC)."]}